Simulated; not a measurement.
{"formula": "InOsO4", "space_group": "P2_1/c", "property": "magnetic ground state among collinear orders", "method": {"name": "r²SCAN", "program": "dft", "known_error": "On insulators without a U in our tests, it told rightly whether a magnet has a net moment or is an antiferromagnet in 124 of 135, missed measured ordered moments by 0.4 μB on average, and gave an order to 9 of 22 that really have none. Its competing phases and elements may have used any of our builds. Put on one zero, their energies agreed within 0.13 meV per atom in nine of ten, but about one magnetic run in fifty ended in another state."}, "notes": ["The moments are spins alone, and a site's is that within a sphere whose radius is about 0.4 of its atom's shortest bond. That holds only a third to three quarters of a 4d or 5d ion's spin.", "A label such as O1 counts that element's sites, in the structure's order.", "The values with spin–orbit coupling rest on a further run, with no atom moved and the spins started along c. All the others leave it out.", "The magnetic orders were compared without spin–orbit coupling, which is strong on Os, and can change which is lowest."], "caution": "Some of these results are doubtful; see the notes after them.", "values": {"magnetic_order": "antiferromagnetic", "kind_of_order_is_decided_in_this_method": true, "net_moment_μB_per_formula_unit": 0.0, "site_moments_μB": {"Os": [1.2, -1.2], "O1": [0.13, -0.13], "O2": [0.03, -0.03]}, "with_spin_orbit": {"sizes_of_spin_moments_μB": {"Os": 1.14}}, "without_it_on_the_same_k_points": {"sizes_of_spin_moments_μB": {"Os": 1.2}}, "list_of_orders": [{"order": "the ground state's order (spins opposed in all of the Os–Os pairs at 3.66 Å, none at 4.71 Å and none at 5.73 Å)", "energy_meV_per_magnetic_atom": -178}, {"order": "spins opposed in all of the Os–Os pairs at 3.66 Å, none at 4.71 Å and all at 5.73 Å", "energy_meV_per_magnetic_atom": -176}, {"order": "spins opposed in half of the Os–Os pairs at 3.66 Å, all at 4.71 Å and all at 5.73 Å", "energy_meV_per_magnetic_atom": -102}, {"order": "spins opposed in half of the Os–Os pairs at 3.66 Å, none at 4.71 Å and all at 5.73 Å", "energy_meV_per_magnetic_atom": -98}, {"order": "parallel spins", "energy_meV_per_magnetic_atom": 0}]}, "structure": {"cell": {"a": 5.715, "b": 4.723, "c": 5.605, "beta": 110.29}, "sites": [["In", "2a", 0, 0, 0], ["Os", "2d", 0.5, 0, 0.5], ["O", "4e", 0.1708, 0.1657, 0.3744], ["O", "4e", 0.372, 0.7112, 0.6782]], "relaxed_in": "r²SCAN", "starting_structure": "a calculated one from the Alexandria database"}, "ground_state": {"method": "r²SCAN", "program": "dft", "energy_above_hull_meV_per_atom": 1}, "notes_on_the_results": {"notes": ["By their coarse meshes of k-points, the list's energies can be several meV off.", "Spins are opposed in all of the Os–Os pairs at 3.66 Å and in none at 4.72 Å. The spins form alternating (001) layers, 2.6 Å apart.", "This is the lowest state found from 12 collinear starts. The list's distances and energies, per Os, are from rougher runs with fewer k-points, on the structure relaxed from parallel spins. With the two compared states relaxed and with the full k-points, this state lies 182 meV per Os below parallel spins. The list leaves out further states, from −97 up. In the list, the state at 0 is a metal.", "Without a U, the gap in r²SCAN of a compound with moments on an open d shell can be several times too narrow."]}}